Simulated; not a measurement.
{"formula": "TbCoSi", "space_group": "Pnma", "property": "Bader charges", "method": {"name": "r²SCAN, with Bader's analysis of the density", "program": "our DFT code", "known_error": "In our tests on ten compounds of lanthanides with 4f in the core, our DFT code's charge on the lanthanide was 0.03 to 0.08 e higher than VASP's, and no other element's differed by more."}, "notes": ["A Bader charge is not an oxidation state: in a salt it's usually smaller, and in an alloy it also counts how the atoms share the space.", "Our own script averages the atoms' charges, and gives any maximum of the density on a bond between two like atoms of a non-metal or metalloid to those atoms.", "Electrons between the atoms, as in an electride, count as an atom's unless the density has a maximum there.", "The remaining notes are on the crystal's structure and ground state.", "A real form can lie above another if it is made at high pressure or temperature. DFT can also misrank two forms, as r²SCAN puts rutile above anatase, and hcp Co above bcc.", "Tb is calculated as trivalent, with its 4f electrons held in the core, so their moment and levels are left out. Its PAW file is pslibrary's, regenerated with an added f projector that was set by agreement with VASP.", "r²SCAN puts the magnetic metals Cr, Fe and Co too low in energy beside many of their compounds, so one that has been made can seem unstable, most of all where that element is among its competing phases.", "r²SCAN can give a metal moments that are too large, or that the real one lacks, and can choose the wrong order."], "caution": "The crystal's structure or ground state is in some doubt; see the notes after the results.", "values": {"mean_charges_e": {"Tb": 1.41, "Co": -0.64, "Si": -0.77}, "mean_basin_volumes_Å3": {"Tb": 16.2, "Co": 15.1, "Si": 18.7}}, "structure": {"cell": {"a": 7, "b": 4.243, "c": 6.739}, "sites": [["Tb", "4c", 0.0252, 0.25, 0.1864], ["Co", "4c", 0.3537, 0.25, 0.9304], ["Si", "4c", 0.1911, 0.25, 0.6087]], "relaxed_in": "r²SCAN", "starting_structure": "a calculated one from the Materials Project"}, "ground_state": {"method": "r²SCAN", "program": "our DFT code", "energy_above_hull_meV_per_atom": 50, "magnetic_order_without_4f_moments": "antiferromagnetic"}, "notes_on_the_results": {"notes": ["The remaining notes are on the crystal's structure and ground state.", "The crystal lies 50 meV per atom above another structure of this formula, one from the Materials Project in space group P4/nmm."]}, "run_times": {"this_property": ["Our DFT code, r²SCAN single point with Bader charges (12 atoms, 450 k-points, spin-polarised): 67 s on 16 vCPUs (AMD EPYC)."]}}